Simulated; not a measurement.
{"formula": "La2TiIr3Ge4", "space_group": "P-4m2", "property": "orbital make-up of the electronic states", "method": {"name": "r²SCAN, with Löwdin's projections of the states", "program": "our DFT code", "known_error": "In our tests on 61 crystals, our DFT code and VASP agreed within 0.05 eV on a centre and 1 point on a share nine times in ten, but another choice of orbitals often changes a share by 10 to 60% of itself, and typically moves a centre by 0.1 eV, or by 0.3 for an early metal's d and 0.7 for a metal's p."}, "notes": ["Our DFT code projects the states on free atoms' orbitals, made orthogonal by Löwdin's method, and our own script averages over energy, so counts and shares are approximate.", "A shell's centre is the mean energy of the middle 80% of its filled states, over all its element's atoms, and its marks are the means around their 10% and 90% points. Its count includes its share of the bonds, so a formally empty shell has one too.", "Energies are from the Fermi level, and states are counted down to −12 eV, or −17 for La 5d, Ti 3d, Ge 4s and Ge 4p. A shell may have gaps between its marks, so its centre is a mean and needn't be a level. Weight in a distant band can pull a mark far out, and the centre too.", "Densities of states are of both spins, and are converged to about 5%, except beside narrow peaks and in dips. Those at the Fermi level are averaged over about 0.1 eV, so beside a steep edge they take in its tail.", "The rest of the states lies in shells that aren't named, such as most elements' outer s, or in no orbital, as between the atoms. Most metals' empty p shells aren't projected on, so their neighbours' counts and shares take in part of that weight.", "The d shell of La is wide enough to take in part of the neighbours' states, so its weight in the filled states and at the Fermi level can be too high.", "The f shell of La is empty in the free atom, so its count is mixed in from other states, and its weight in the filled states and at the Fermi level depends much on the projection.", "These states are calculated without spin–orbit coupling, which would split Ir 5d."], "structure": {"cell": {"a": 4.254, "c": 10.615}, "sites": [["La", "2g", 0, 0.5, 0.2588], ["Ti", "1a", 0, 0, 0], ["Ir", "1b", 0.5, 0.5, 0], ["Ir", "2g", 0, 0.5, 0.6215], ["Ge", "1c", 0.5, 0.5, 0.5], ["Ge", "1d", 0, 0, 0.5], ["Ge", "2g", 0, 0.5, 0.8588]], "relaxed_in": "r²SCAN", "starting_structure": "a calculated one from the Alexandria database"}, "values": {"filled_shells": {"La 5d": {"electrons_per_atom": 2.1, "centre_eV": -2.73, "lower_mark_eV": -8.0, "upper_mark_eV": -0.4}, "La 4f": {"electrons_per_atom": 0.2, "centre_eV": -1.7, "lower_mark_eV": -5.0, "upper_mark_eV": -0.2}, "Ti 3d": {"electrons_per_atom": 2.8, "centre_eV": -1.61, "lower_mark_eV": -5.0, "upper_mark_eV": -0.3}, "Ir 5d": {"electrons_per_atom": 8.1, "centre_eV": -2.83, "lower_mark_eV": -5.0, "upper_mark_eV": -1.0}, "Ge 4s": {"electrons_per_atom": 1.4, "centre_eV": -9.13, "lower_mark_eV": -10.9, "upper_mark_eV": -4.6}, "Ge 4p": {"electrons_per_atom": 2.9, "centre_eV": -3.46, "lower_mark_eV": -6.7, "upper_mark_eV": -0.8}}, "states_at_the_fermi_level_per_eV_per_atom": 0.68, "mean_states_per_eV_per_atom_in_ranges_from_the_fermi_level": {"−1.5 to 0 eV": 0.72, "−0.3 to 0 eV": 0.62, "0 to 0.3 eV": 0.64, "0 to 1.5 eV": 0.64}, "shares_at_the_fermi_level_percent": {"Ir 5d": 27, "Ge 4p": 22, "Ti 3d": 20, "La 5d": 18, "La 4f": 4, "Ge 4s": 2, "the rest": 6}, "states_at_the_fermi_level_per_eV_per_atom_of_its_element": {"La 5d": 0.63, "La 4f": 0.12, "Ti 3d": 1.33, "Ir 5d": 0.61, "Ge 4s": 0.042, "Ge 4p": 0.38}}, "ground_state": {"method": "r²SCAN", "program": "our DFT code", "energy_above_hull_meV_per_atom": 74, "magnetic_order": "none"}, "notes_on_the_results": {"notes": ["Within 1.5 eV of the Fermi level the density of states, per eV and atom and averaged over about 0.1 eV, is highest (1.08) at +1.25 eV. It stays above half of that from +0.78 to +1.48 eV. Within 1.5 eV of the Fermi level it is lowest (0.31) at +0.60 eV."]}, "run_times": {"this_property": ["Our DFT code, r²SCAN single point with density of states (10 atoms, 256 k-points, 1,792-point k-mesh for the density of states): 37 s on 16 vCPUs (AMD EPYC)."]}}